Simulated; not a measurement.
{"property": "capture of carriers at a defect's level", "host": "bixbyite Sc₂O₃", "formula": "Sc2O3", "space_group": "Ia-3", "defect": "N on a site of O", "symbol": "N_O", "level": "(+2/+1)", "series": ["Capture at the levels of N_O in bixbyite Sc₂O₃", "Capture at the (+2/+1) level of N_O in bixbyite Sc₂O₃, alone and with a neighbouring defect", "Capture at the (+2/+1) level of defects on a site of O in bixbyite Sc₂O₃", "Capture at the (+2/+1) level of N on an anion's site, in several hosts"], "method": "Every value is calculated by DFT, and not measured, in our plane-wave PAW DFT code. Each is under its method's name: the screened hybrid HSE06; DD-r²SCAN, which is r²SCAN with a share of 1/ε∞ = 0.235 of unscreened exact exchange; the middle-range hybrid HISS; or plain r²SCAN, whose gap is too narrow. The cell has 160 sites, on r²SCAN's lattice, with one mean-value k-point and smooth cutoffs centred on 510 eV (HSE06 and HISS) and 540 eV (DD-r²SCAN and r²SCAN). Each charge's start came from a search of many sites, shapes and spins in r²SCAN and HSE06, on an earlier build. HSE06 relaxed those starts. To find two states that a downhill path joins, one charge's structure is then given the other charge and relaxed. Each method relaxed both states at those spins, and followed each along the line through the minima, with closed shells kept unpolarised. Lower electronic states were searched for at both minima's structures, and not at the other points. The points take a looser SCF tolerance than the default, which moved a test's energy by under 0.2 meV. Where the carrier leaves its orbital on the defect, the difference of the two curves is extended as a straight line. Levels have Kumagai and Oba's correction (Phys. Rev. B 89, 195205), and count from that method's own band edges. The ions beyond the cell are added, as a second vibration that a point charge displaces, to the relaxation energies, Huang–Rhys factors, light, barriers and cross-sections. Cross-sections follow Alkauskas, Yan and Van de Walle (Phys. Rev. B 90, 075202), on each method's anharmonic curves. All take HSE06's electron–phonon coupling with the bands within 26 meV of the edge, uncorrected for the cell's charge, and a point charge's Sommerfeld factor at HSE06's harmonic mean mass. That analysis is by our own code. There is no spin–orbit coupling, dispersion term, vibrational entropy or narrowing of the gap by vibrations.", "lab_check": {"result": "This kind missed most of the marks that were set before it was compared with measurements. Only its levels passed. The figures are HSE06's, mostly for Si, Ge and GaN, and no gate oxide or silicon nitride was checked.", "levels": "Passed in HSE06 and DD-r²SCAN, and missed in the other two. 55 of 57 were found, and missed by 0.13 eV on average (10% of the gap), and by up to 0.67. DD-r²SCAN's missed by 0.13, HISS's by 0.18 and r²SCAN's by 0.28. Differences within a host missed by 0.14 eV, which is 90% of their mean size, though those over 0.2 eV had the right sign in 93% of pairs. The only three in oxides (Ga₂O₃ and ZnO) were all about 0.4 eV too shallow (34 to 71% of their depth). HSE06's gaps of GaN and AlN are 8% too narrow, and the other hybrids' 5 to 16% too wide. Oxides' gaps may be further off.", "relaxation_energies": "Missed. 20 were too large by 0.17 eV on average (53% of the measured mean), as an offset and not a factor, and the other hybrids' were larger still. In GaN about 0.07 eV of that comes from how the measured ones are defined. Changes within a host were good to 28%, and those over 0.1 eV had the right sign in 96% of pairs. Ten phonon energies were 37% too low, largely as they leave out the ions beyond the cell.", "light": "Missed. All 16 energies were too low, by 0.45 eV on average (17%; DD-r²SCAN's missed by 12% and HISS's by 11%) and by up to 1.3 in ZnO, though changes over 0.2 eV within a host all had the right sign. Ten widths in GaN were within 11% on average, but their order was unreliable.", "cross_sections": "Missed badly. 30 of 44 got a value. The 16 that release under three times their relaxation energy were off by a median factor of 10, and by up to 10⁵. The other 14 were off by a median factor of about 6,000, and by up to 10¹⁰ or more, nearly all too low, as were all 7 at attractive centres.", "barriers": "Missed. The cross-sections' own had a value for only 11, which missed by 0.02 eV on average, or as much as their size. Of the 16 classical barriers on the curves, 8 were under 0.1 eV, and the rest were 0.12 to 2.3 eV. So a high barrier or a small cross-section here doesn't show that the real capture is slow."}, "known_error": "A random sample, of 69 levels of 25 defects, was repeated in HSE06 in a cell about twice as large, at one k-point. In gaps over 2 eV the levels moved by 0.3% of the gap on average, the relaxation energies by 1.5% of their mean and the barriers by 5% of theirs. In narrower gaps those were 1.3%, 7% and 27%, the last mostly in a few cases. Cross-sections typically moved under twofold, but at worst by over 10⁵ (in Ge). By the later, fuller set of those repeats, about one in nine distances between the minima, and one in seven Huang–Rhys factors, moved by 10% or more. Searching 26 crossings in all coordinates changed their barriers by about 20% of their mean, and lowered 5 by over 0.1 eV. In a small cell, VASP's HSE06 repeated 172 sums of the two relaxation energies to 0.3% of their mean in the wider gaps, and to 0.5% in the narrower. In one more it ended in another electronic state, and was 55% higher. A barrier that rests on an extended curve is rough. Searching 61 defects again, with three times the random moves, found a lower state at 7 of their 183 stable charges (4%).", "definitions": "Q is the mass-weighted distance along the straight line from the higher charge's minimum (x = 0) to the lower's (x = 1). A charge's relaxation energy is its energy at the other's structure above its own minimum. Its phonon energy is from the cell's curvature along Q about that minimum, and its Huang–Rhys factor counts the phonons in its relaxation. A barrier on the curves is the least classical energy at which the two states meet, with the carrier at its band's edge. Tunnelling or a crossing off the line can make a real activation energy far lower, and a repulsive centre's field adds to it. Marcus's is (released − λ)²/4λ, for the mean relaxation energy λ, where the two are within twofold. A capture is inverted if it releases more than the final charge's relaxation energy. Light's energies are vertical ones, between the level and that band's edge. They're given where they lie in the gap and both charges keep the carrier on the defect, and don't show that it glows. A width is at half height, for a Gaussian. It takes one vibration along the line for all those in the cell, and so is narrower than they would give wherever soft and stiff ones both take part. A cross-section is for direct capture by many phonons alone, into one final structure, and is the coefficient over √(3kT/m), with the density-of-states mass. It leaves out capture through excited or hydrogen-like states, other vibrations, Auger capture and light, so a real one can be far larger. The carrier is taken to be in its band, though many oxides trap holes by themselves. A host's atom between the sites, with an empty site beside it, has sometimes just swung aside by about 1 Å, with its bonds whole. A small v is a vacancy.", "band_gap_eV": {"HSE06": 5.71, "DD-r²SCAN": 6.71, "HISS": 6.65, "r²SCAN": 4.44}, "level_above_valence_band_eV": {"HSE06": 1.87, "DD-r²SCAN": 2.42, "HISS": 2.46, "r²SCAN": 1.08}, "distance_between_the_minima_u½Å": {"HSE06": 1.72, "DD-r²SCAN": 1.71, "HISS": 1.72, "r²SCAN": 1.65}, "longest_move_of_an_atom_Å": {"HSE06": 0.12, "DD-r²SCAN": 0.13, "HISS": 0.12, "r²SCAN": 0.13}, "part_of_each_relaxation_energy_from_ions_beyond_the_cell_eV": 0.29, "states": [{"charge": 2, "net_spin_μB": 1, "structure_in_HSE06": "One N lies 0.75 Å from a 4-fold site of O, with 1 O at 1.36 Å and 3 Sc at 2.10 to 2.42 Å. Of the host's other atoms, these have drawn apart: Sc–O from 2.16 to 3.05 Å.", "relaxation_energy_eV": {"HSE06": 1.35, "DD-r²SCAN": 1.4, "HISS": 1.44, "r²SCAN": 1.21}, "phonon_energy_meV": {"HSE06": 58, "DD-r²SCAN": 60, "HISS": 60, "r²SCAN": 58}, "Huang_Rhys_factor": {"HSE06": 22.0, "DD-r²SCAN": 22.0, "HISS": 23.0, "r²SCAN": 19.0}}, {"charge": 1, "net_spin_μB": 0, "structure_in_HSE06": "One N lies 0.66 Å from a 4-fold site of O, with 1 O at 1.53 Å and 3 Sc at 2.06 to 2.24 Å. Of the host's other atoms, these have drawn apart: Sc–O from 2.16 to 3.01 Å.", "relaxation_energy_eV": {"HSE06": 1.32, "DD-r²SCAN": 1.35, "HISS": 1.39, "r²SCAN": 1.22}, "phonon_energy_meV": {"HSE06": 53, "DD-r²SCAN": 54, "HISS": 55, "r²SCAN": 53}, "Huang_Rhys_factor": {"HSE06": 23.0, "DD-r²SCAN": 23.0, "HISS": 23.0, "r²SCAN": 21.0}}], "electron_capture": {"reaction": "N_O(+2) + e⁻ → N_O(+1)", "centre": "attractive", "energy_released_eV": {"HSE06": 3.83, "DD-r²SCAN": 4.3, "HISS": 4.19, "r²SCAN": 3.35}, "Marcus's_barrier_eV": {"HSE06": 1.17, "DD-r²SCAN": 1.55, "HISS": 1.36, "r²SCAN": 0.94}, "emitted_light_eV": {"HSE06": 2.52, "DD-r²SCAN": 2.94, "HISS": 2.8, "r²SCAN": 2.13}, "its_width_at_0_K_eV": {"HSE06": 0.66, "DD-r²SCAN": 0.67, "HISS": 0.69, "r²SCAN": 0.64}, "absorbed_light_that_frees_the_carrier_eV": {"HSE06": 5.19, "DD-r²SCAN": 5.69, "HISS": 5.64}, "doubts_on_the_cross_section": "An attractive centre often captures much faster through its hydrogen-like states.", "direct_multiphonon_cross_section_at_300_K_cm²": {"HSE06": 1.4e-24, "DD-r²SCAN": "under 1e-24", "HISS": "under 1e-24", "r²SCAN": 2e-22}, "in_HSE06": {"coupling_eV_per_u½Å": 0.012, "coupling_taken_at": "N_O(+1)", "Sommerfeld_factor_at_300_K": 21.0, "coefficient_at_300_K_cm³_per_s": 1.5e-17, "cross_section_cm²": {"150 K": "under 1e-24", "450 K": 1.1e-23}}}, "hole_capture": {"reaction": "N_O(+1) + h⁺ → N_O(+2)", "centre": "repulsive", "energy_released_eV": {"HSE06": 1.87, "DD-r²SCAN": 2.42, "HISS": 2.46, "r²SCAN": 1.08}, "barrier_on_the_curves_eV": {"HSE06": 0.05, "r²SCAN": 0.0}, "Marcus's_barrier_eV": {"HSE06": 0.05, "DD-r²SCAN": 0.2, "HISS": 0.19, "r²SCAN": 0.0}, "emitted_light_eV": {"HSE06": 0.52, "DD-r²SCAN": 1.02, "HISS": 1.02}, "its_width_at_0_K_eV": {"DD-r²SCAN": 0.68, "HISS": 0.7}, "absorbed_light_that_frees_the_carrier_eV": {"HSE06": 3.19, "DD-r²SCAN": 3.77, "HISS": 3.85, "r²SCAN": 2.31}, "direct_multiphonon_cross_section_at_300_K_cm²": {"HSE06": 3.1e-19, "DD-r²SCAN": 1.4e-20, "HISS": 1.8e-20, "r²SCAN": 8.3e-19}, "its_range_among_the_hybrids_in_decades": 1.3, "in_HSE06": {"coupling_eV_per_u½Å": 0.0045, "coupling_taken_at": "N_O(+2)", "Sommerfeld_factor_at_300_K": 0.003, "coefficient_at_300_K_cm³_per_s": 1.4e-12, "cross_section_cm²": {"150 K": 4.6e-20, "450 K": 8.1e-19}, "its_activation_energy_near_300_K_eV": 0.06}}, "agreement_between_methods": {"the_level_lies": {"in the gap's lower half": "HSE06, DD-r²SCAN, HISS and r²SCAN"}, "the_lower_barrier_on_the_curves_is": {"the hole's": "HSE06, DD-r²SCAN, HISS and r²SCAN"}, "the_electron's_capture_is": {"inverted": "HSE06, DD-r²SCAN, HISS and r²SCAN"}, "the_hole's_capture_is": {"inverted": "HSE06, DD-r²SCAN and HISS", "not inverted": "r²SCAN"}, "range_of_λ_among_the_hybrids_as_percent_of_its_mean": 6}, "atoms_in_HSE06": {"orbital_that_takes_the_carrier": "By Löwdin's projections at x = 0.5 and one k-point, which can make like atoms differ, it has 60% on N1 (mostly p) and 19% on O1 (mostly p), and 0% on the half of the atoms that is furthest from the defect.", "bonds_and_near_distances_that_change_most_Å_from_+2_to_+1": ["Sc3–N1 2.419 → 2.237", "O1–N1 1.360 → 1.533", "Sc2–N1 2.396 → 2.234", "O1–Sc6 2.436 → 2.298", "Sc5–O1 2.412 → 2.282", "Sc4–N1 3.005 → 2.893"], "columns": "atom | place at x = 0, in Å from the defect's middle | move to x = 1, in Å | moments at x = 0 and 1, in μB | Bader charges likewise", "nearest_atoms": ["N1 | 0.00 0.00 0.00 | -0.08 -0.07 0.03 | 0.59 0.00 | -0.61 -1.07", "O1 | 0.91 1.01 0.00 | 0.04 0.05 0.06 | 0.24 0.00 | -0.87 -1.03", "Sc1 | 0.45 0.51 -1.99 | -0.01 -0.01 0.12 | 0.01 0.00 | 2.05 2.06", "Sc2 | 0.51 -1.99 1.23 | 0.00 0.08 -0.07 | 0.04 0.00 | 2.13 2.13", "Sc3 | -2.06 0.22 1.24 | 0.08 0.02 -0.07 | 0.04 0.00 | 2.13 2.13", "Sc4 | -1.71 -2.01 -1.44 | 0.01 0.03 0.02 | 0.01 0.00 | 2.12 2.12", "Sc5 | 0.39 3.03 1.21 | 0.00 -0.06 -0.04 | 0.01 0.00 | 2.14 2.15", "Sc6 | 3.00 0.79 1.23 | -0.07 0.00 -0.04 | 0.01 0.00 | 2.14 2.15"]}, "curves_in_HSE06": {"columns": "x | Q in u½Å | the cell's energy in eV above its own minimum, of N_O(+2) | of N_O(+1). Brackets mark a point that the curve leaves out, as one charge's electrons are changing their state there or before it, and a dash one that wasn't obtained.", "points": ["-1.33 | -2.28 | 2.633 | 6.192", "-1.01 | -1.73 | 1.426 | 4.458", "-0.68 | -1.18 | 0.621 | 3.050", "-0.35 | -0.60 | 0.154 | 1.915", "0.00 | 0.00 | 0.000 | 1.030", "0.25 | 0.43 | 0.073 | 0.574", "0.50 | 0.86 | 0.282 | 0.253", "0.75 | 1.29 | 0.617 | 0.063", "1.00 | 1.72 | 1.067 | 0.000", "1.37 | 2.36 | 1.921 | 0.139", "1.77 | 3.05 | (2.697) | 0.602", "2.18 | 3.74 | – | 1.404", "2.59 | 4.46 | – | 2.605"]}, "host_crystal": {"primitive_cell_Å": ["4.9169 4.9169 4.9169", "4.9169 -4.9169 -4.9169", "-4.9169 4.9169 -4.9169"], "supercell_matrix": [[1, 2, 1], [-2, -1, -1], [-1, 0, 1]], "nearest_image_Å": 13.9, "means_over_directions_in_r²SCAN": {"optical_permittivity": 4.26, "static_permittivity": 15.6, "mean_longitudinal_optical_phonon_meV": 87}, "masses_of_one_band_and_valley_in_HSE06": {"electron": {"density_of_states": 1.1, "harmonic_mean": 1.1}, "hole": {"density_of_states": 6.8, "harmonic_mean": 1.6}}}, "run_times": ["HSE06 relaxation and search for lower electronic states in our DFT code, 3 runs (160 atoms): 31 to 40 s each on one H100.", "HSE06 in our DFT code: both charges' relaxations, the points of both curves, and the searches for lower electronic states (160 atoms): 207 s on one H100.", "HSE06 relaxation of the perfect supercell, and band edges in the primitive cell, in our DFT code (160 atoms): 14 s on one H100.", "HSE06 electron–phonon couplings with the band edges in our DFT code (160 atoms): 163 s on one H100.", "DD-r²SCAN in our DFT code: both charges' relaxations, the points of both curves, and the searches for lower electronic states (160 atoms): 336 s on one H100.", "DD-r²SCAN relaxation of the perfect supercell, and band edges in the primitive cell, in our DFT code (160 atoms): 17 s on one H100.", "HISS in our DFT code: both charges' relaxations, the points of both curves, and the searches for lower electronic states (160 atoms): 278 s on one H100.", "HISS relaxation of the perfect supercell, and band edges in the primitive cell, in our DFT code (160 atoms): 27 s on one H100.", "r²SCAN in our DFT code: both charges' relaxations, the points of both curves, and the searches for lower electronic states (160 atoms): 861 s on 32 vCPUs (Intel Xeon 6975P-C).", "r²SCAN relaxation of the perfect supercell, and band edges in the primitive cell, in our DFT code (160 atoms): 42 s on 32 vCPUs (AMD EPYC)."]}